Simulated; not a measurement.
{"formula": "Zn3(TeO3)2Cl2", "space_group": "C2/m", "property": "relaxed structure and formation energy", "method": {"name": "r²SCAN+rVV10", "program": "dft", "known_error": "On layered crystals in our tests, it missed measured formation enthalpies by 0.08 eV per atom and volumes by 1.9% on average. Its competing phases and elements may have used any of our builds. Put on one zero, their energies agreed within 0.13 meV per atom in nine of ten, but about one magnetic run in fifty ended in another state."}, "notes": ["The values with spin–orbit coupling rest on a further run, with no atom moved. All the others leave it out.", "The hull is built from a list of measured and predicted phases of these elements, in the same method. Most of those were relaxed by a learned potential and then loosely by DFT, which in a few left the potential's cell as it was.", "A label such as Zn1 counts that element's sites, in the structure's order.", "Our list of phases has no other structure of this formula, so none was compared.", "The gap in r²SCAN+rVV10 is typically 20 to 30% too narrow, by our tests."], "values": {"formation_energy_eV_per_atom": -1.349, "energy_above_hull_meV_per_atom": 46, "cohesive_energy_eV_per_atom": 3.64, "band_gap_eV": 2.98, "gap_is_direct": false, "least_direct_gap_eV": 2.99, "density_g_per_cm3": 4.65, "volume_Å3_per_atom": 16.97, "magnetic_order": "none", "formation_energy_with_spin_orbit_eV_per_atom": -1.341, "band_gap_with_spin_orbit_eV": 2.96, "least_direct_gap_with_spin_orbit_eV": 2.97, "dimensions_of_bonding": 2, "is_polar": false, "nearest_neighbours_Å": {"Te–O": 1.85, "Zn–O": 1.99, "Zn–Cl": 2.38}, "neighbours": {"Zn1": "4 O at 2.01 Å and 2 Cl at 3.03 Å [ZnO₄Cl₂ octahedron, uneven bonds, angles 77 to 103°]", "Zn2": "4 O (2 at 1.99, 1 at 2.05 and 1 at 2.06 Å) and 1 Cl at 2.38 Å", "Te": "3 O (1 at 1.85 and 2 at 1.89 Å) [TeO₃ trigonal pyramid]", "Cl": "2 Zn at 2.38 and 3.03 Å (87° apart)", "O1": "1 Te at 1.85 Å and 2 Zn at 2.05 and 2.06 Å", "O2": "1 Te at 1.89 Å and 2 Zn at 1.99 and 2.01 Å"}, "shortest_distances_of_other_pairs_Å": {"Zn–Te": 2.99, "Zn–Zn": 3.1}, "lowest_mixture_of_other_formulas": [{"formula": "Zn2(TeO3)Cl2", "space_group": "Pccn", "share_of_atoms": 0.615, "formation_energy_eV_per_atom": -1.409, "structure_is_from": "the Materials Project"}, {"formula": "Zn2Te3O8", "space_group": "C2/c", "share_of_atoms": 0.333, "formation_energy_eV_per_atom": -1.327, "structure_is_from": "the Materials Project"}, {"formula": "ZnO", "space_group": "P6_3mc", "share_of_atoms": 0.051, "formation_energy_eV_per_atom": -1.665, "structure_is_from": "the Materials Project"}], "energy_above_that_mixture_meV_per_atom": 46}, "structure": {"cell": {"a": 9.338, "b": 6.47, "c": 7.762, "beta": 109.85}, "sites": [["Zn", "2a", 0, 0, 0], ["Zn", "4i", 0.4249, 0, 0.1499], ["Te", "4i", 0.1575, 0, 0.7232], ["Cl", "4i", 0.2764, 0, 0.3455], ["O", "4i", 0.3614, 0, 0.8679], ["O", "8j", 0.0835, 0.1933, 0.8552]], "relaxed_in": "r²SCAN+rVV10", "before_relaxation": {"source": "a calculated one from the Open Quantum Materials Database", "space_group": "C2/m", "cell": {"a": 9.406, "b": 6.451, "c": 7.753, "beta": 109.11}, "sites": [["Zn", "2a", 0, 0, 0], ["Zn", "4i", 0.425, 0, 0.1549], ["Te", "4i", 0.1603, 0, 0.7177], ["Cl", "4i", 0.2835, 0, 0.3617], ["O", "4i", 0.3616, 0, 0.8665], ["O", "8j", 0.083, 0.1933, 0.852]]}}, "notes_on_the_results": {"notes": ["DFT reaches this structure both by itself and after a learned potential has taken the relaxation's first steps. No distortion of lower symmetry was looked for, except any that an order of spins or orbitals brings, so the crystal may be unstable against one.", "Through its 2 Cl and 4 O, Zn1 shares edges with 2 Te, and corners with 6 Zn (Zn–O/Cl–Zn 87 to 128°). Through its 1 Cl and 4 O, Zn2 shares an edge with 1 Zn, and corners with 3 Zn (Zn–O/Cl–Zn 87 to 128°) and 4 Te. Through its 3 O, Te shares an edge with 1 Zn, and corners with 4 Zn.", "The strongest bonds, judged by their lengths, form layers, and the shortest contact between those is Te–Cl at 3.47 Å.", "The formation energy is relative to hcp Zn, trigonal Te, Cl₂ molecules and O₂ molecules.", "No moments survive from a start with parallel spins.", "The band gap is indirect, from a point near k = (0.01, 0.43, −0.01) to a point near k = (0, 0.37, 0). At their nearest, the two edges' k-points lie 0.06 Å⁻¹ apart. The least direct gap lies at a point near k = (0, 0.37, 0). Here k is in the reciprocal axes of the conventional cell."]}, "run_times": {"relaxation_and_ground_state": ["The learned potential PET-MAD, first guess at the structure, which DFT may not use (13 atoms): 20 s on 4 vCPUs (AMD EPYC).", "r²SCAN+rVV10 single point, 3 runs (13 atoms): from 7 s (30 k-points) to 23 s (48 k-points, spin-polarised) on 4 vCPUs (Intel Xeon), summing to 47 s.", "r²SCAN+rVV10 relaxation, 4 runs (13 atoms): from 10 s (48 k-points, 8 steps) to 12 s (30 k-points, 4 steps) on 16 vCPUs (Intel Xeon), summing to 45 s.", "r²SCAN+rVV10 single point with band energies, 2 runs (13 atoms, 48 k-points): 8 s (bands at 38 k-points) and 10 s (bands at 118 k-points) on 16 vCPUs (Intel Xeon).", "r²SCAN+rVV10 single point with band energies (13 atoms, 48 k-points, bands at 24 k-points): 18 s on 4 vCPUs (Intel Xeon).", "r²SCAN+rVV10+SOC single point with band energies (13 atoms, 30 k-points, bands at 13 k-points): 10 s on 16 vCPUs (Intel Xeon).", "Together these used 25 vCPU-minutes."]}}